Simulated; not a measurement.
{"formula": "HoPS", "space_group": "Pnma", "property": "lattice thermal conductivity", "of": {"temperature_K": 300}, "method": {"name": "the phonons' Boltzmann equation with three-phonon, four-phonon and isotope scattering, and wave-like tunnelling between branches, on forces from r²SCAN", "program": "Our DFT code, phono3py 4.13 and FourPhonon 1.3, with our own scripts for the force constants", "known_error": "In our test of r²SCAN near 300 K on 44 crystals that are bonded in three dimensions, it lay typically 13% above single crystals' measured values and 50% above polycrystals', and one in ten was off by a factor of 2."}, "notes": ["The crystal is taken as perfectly ordered, and any mixing of its elements on one kind of site, as in a solid solution, would usually lower the conductivity, and greatly if their masses differ widely.", "The conductivity is a mean over directions, for the perfect lattice as it is at 0 K, whether or not that survives to this temperature.", "The force constants were fitted to the forces in 58 randomly displaced supercells, with Born charges found by perturbation theory in our DFT code with r²SCAN.", "The strongest bonds set the cubic forces' share, which says little of a loosely held atom.", "The carriers' medians are weighted by the heat that each mode carries, and that of the free path needn't be the product of the other two. These medians follow whichever modes still carry the heat, so more scattering can raise them.", "The carriers' speed along a direction is only its part that way, and the figures that name no direction are of the mean.", "Branches are counted from the lowest at each wavevector.", "The phonons' mesh has 243 wavevectors, and a listed mode's share of the heat is that of all its equivalent wavevectors together. The modes nearest Γ also stand for the longer waves that the mesh misses, so their shares, and those of the lowest frequencies, depend on the mesh.", "Tunnelling between branches is in the conductivity, and is left out of the shares of the heat and of the medians.", "The 4f levels of Ho, which scatter phonons and hold heat in a real crystal, are left out.", "An element's sites are numbered in the order in which the structure lists them.", "Wavevectors q are in the reciprocal axes of the conventional cell.", "Our tests of these vibrations against measurement had no crystal with a partly filled 4f shell in the core.", "The remaining notes are on the crystal's structure and ground state.", "Ho is calculated as trivalent, with its 4f electrons held in the core, so their moment and levels are left out. Its PAW file is pslibrary's, regenerated with an added f projector that was set by agreement with VASP."], "caution": "The crystal's structure or ground state is in some doubt; see the notes after the results.", "structure": {"cell": {"a": 5.332, "b": 5.298, "c": 16.621}, "sites": [["Ho", "4c", 0.0126, 0.25, 0.1465], ["Ho", "4c", 0.4853, 0.25, 0.8619], ["P", "8d", 0.2066, 0.5372, 0.9973], ["S", "4c", 0.0091, 0.25, 0.3158], ["S", "4c", 0.4866, 0.25, 0.689]], "relaxed_in": "r²SCAN", "starting_structure": "a calculated one from the Materials Project"}, "values": {"conductivity_W_per_m_K": 6.4, "conductivity_by_axis_W_per_m_K": {"a": 7.2, "b": 8.7, "c": 3.3}, "isotopically_pure_conductivity_W_per_m_K": 6.4, "conductivity_in_100_nm_grains_W_per_m_K": 4.5, "conductivity_by_axis_within_one_100_nm_grain_W_per_m_K": {"a": 5.1, "b": 6.3, "c": 2.0}, "frequency_below_which_heat_is_carried_in_100_nm_grains_cm-1": {"50%": 80, "90%": 193}, "percent_of_heat_by_the_lowest_three_branches_in_100_nm_grains": 33, "lattice_thermal_diffusivity_mm2_per_s": 3.3, "isochoric_heat_capacity_MJ_per_m3_K": 1.91, "heat_carriers": {"median_free_path_nm": 32, "median_speed_km_per_s": 2.4, "median_lifetime_ps": 13, "percent_of_heat_capacity_that_carries_half_the_heat": 2.3}, "heat_carriers_along_the_best_direction": {"median_speed_km_per_s": 1.8, "median_lifetime_ps": 13, "percent_of_heat_capacity_that_carries_half_the_heat": 2.1}, "heat_carriers_along_the_worst_direction": {"median_speed_km_per_s": 1.9, "median_lifetime_ps": 21, "percent_of_heat_capacity_that_carries_half_the_heat": 0.32}, "frequency_below_which_heat_is_carried_cm-1": {"50%": 70, "90%": 152}, "percent_of_heat_by_frequency_cm-1": {"0 to 50": 33, "50 to 100": 39, "100 to 150": 18, "150 to 200": 4, "200 to 250": 1, "250 to 300": 2, "over 300": 3}, "percent_of_heat_by_branch": {"1": 17, "2": 15, "3": 11, "4": 5, "5": 7, "6": 5, "7 to 72": 40}, "modes_that_carry_the_most_heat": [{"branch": 5, "at": "q = (1/9, 1/9, 1/3)", "equivalent_wavevectors": 8, "frequency_cm-1": 56, "speed_km_per_s": 4.3, "lifetime_ps": 22, "percent_of_heat": 2.7}, {"branch": 3, "at": "q = (1/9, 1/9, 0)", "equivalent_wavevectors": 4, "frequency_cm-1": 48, "speed_km_per_s": 4.7, "lifetime_ps": 28, "percent_of_heat": 2.2}, {"branch": 1, "at": "q = (1/9, 1/9, 1/3)", "equivalent_wavevectors": 8, "frequency_cm-1": 35, "speed_km_per_s": 2.8, "lifetime_ps": 34, "percent_of_heat": 1.8}, {"branch": 1, "at": "q = (1/9, 0, 0)", "equivalent_wavevectors": 2, "frequency_cm-1": 19, "speed_km_per_s": 2.7, "lifetime_ps": 95, "percent_of_heat": 1.5}, {"branch": 3, "at": "q = (1/9, 0, 0)", "equivalent_wavevectors": 2, "frequency_cm-1": 38, "speed_km_per_s": 5.2, "lifetime_ps": 24, "percent_of_heat": 1.4}, {"branch": 2, "at": "q = (0, 1/9, 1/3)", "equivalent_wavevectors": 4, "frequency_cm-1": 32, "speed_km_per_s": 3.2, "lifetime_ps": 37, "percent_of_heat": 1.4}, {"branch": 2, "at": "q = (0, 1/9, 0)", "equivalent_wavevectors": 2, "frequency_cm-1": 19, "speed_km_per_s": 2.7, "lifetime_ps": 85, "percent_of_heat": 1.4}, {"branch": 1, "at": "q = (1/9, 0, 1/3)", "equivalent_wavevectors": 4, "frequency_cm-1": 26, "speed_km_per_s": 2.6, "lifetime_ps": 51, "percent_of_heat": 1.4}], "heat_capacity_weighted_anharmonic_linewidth_percent_of_frequency": 0.9, "cubic_forces_at_classical_thermal_displacements_percent_of_harmonic": 17, "four_phonon_percent_of_heat_carrying_phonons_scattering": 5, "tunnelling_percent_of_conductivity": 3}, "ground_state": {"method": "r²SCAN", "program": "our DFT code", "energy_above_hull_meV_per_atom": 0, "magnetic_order_without_4f_moments": "none"}, "notes_on_the_results": {"notes": ["The conductivity would be 6% higher without four-phonon scattering, and 2% lower in the relaxation-time approximation.", "Our own correction for the longest sound waves, which phono3py's mesh samples poorly, gives 10% of the conductivity.", "The grains' walls are taken to scatter every phonon. The conductivity in grains includes 0.19 W/(m K) of tunnelling, which was calculated again with the walls' scattering added to the modes' widths. The values by axis within one grain include tunnelling.", "By the fitted force constants, the lowest optical mode at Γ is 44 cm⁻¹, moving the atoms mostly along b, with 84% of its kinetic energy on Ho (42% on Ho2 and 42% on Ho1) and 15% on S; and the lowest mode of the waves that double the cell, at q = (0, 0, 1/2), is 26 cm⁻¹, moving the atoms mostly along a, with 75% of its kinetic energy on Ho (38% on Ho1 and 38% on Ho2), 14% on S and 11% on P. Under 40 cm⁻¹ the fit can be off by tens of cm⁻¹, and can hide a weak instability. A mode can be low because its atoms are heavy, so these shares needn't show which atom is held most loosely.", "A separate calculation of its harmonic spectrum, by frozen waves, found no imaginary mode at its own wavevectors.", "The remaining notes are on the crystal's structure and ground state.", "In r²SCAN, a gap as narrow as this crystal's is often half the real one, or less."]}, "run_times": {"this_property": ["Drawing of randomly displaced supercells: 2 s on 4 vCPUs (AMD EPYC).", "Our DFT code, r²SCAN single point, 62 runs: from 12 s (96 atoms, 3 k-points) to 47 s (120 atoms, 2×2×2 k-mesh) on 16 vCPUs, summing to 25 min.", "Our DFT code, r²SCAN DFPT permittivity and Born charges with their ground state (24 atoms, 100 k-points, 1,536-point k-mesh for the field's response in a reduced basis): 12 min on 16 vCPUs (AMD EPYC).", "phono3py and FourPhonon, phonon Boltzmann transport with three-phonon scattering and randomly sampled four-phonon processes, after a fit of force constants to given forces (24 atoms, 243 three-phonon q-points): 6.9 min on 16 vCPUs (AMD EPYC).", "Together these used 12 vCPU-hours."]}}